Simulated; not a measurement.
{"formula": "BiS2", "space_group": "C2/m", "property": "quasiparticle band gap", "method": {"name": "G₀W₀ from r²SCAN, without phonons or spin–orbit coupling, but for the values that name the coupling", "program": "dft", "known_error": "In our tests on nine simple compounds of Tl, Pb or Bi, G₀W₀ from r²SCAN was 0.3 eV too wide on average with spin–orbit coupling."}, "notes": ["For the gap with spin–orbit coupling, each band edge is moved as the coupling moves it in r²SCAN.", "The DFT code gives the quasiparticle levels, and our own scripts extrapolate them in plane waves and k-points and interpolate them onto a denser mesh of k-points.", "Coordinates of k are in the reciprocal axes of the conventional cell."], "values": {"band_gap_eV": 1.71, "gap_type": "indirect", "valence_top_at": "near k = (1.01, 0.28, −0.47)", "conduction_bottom_at": "near k = (0.62, 0, −0.69)", "least_direct_gap_eV": 1.96, "least_direct_gap_at": "near k = (0.29, 0, −0.1)", "numerical_error_eV": 0.06, "quasiparticle_weight_at_valence_top": 0.75, "quasiparticle_weight_at_conduction_bottom": 0.79, "gap_between_the_same_states_in_r²SCAN_eV": 1.33, "gap_between_the_same_states_with_bare_exchange_eV": 6.3, "band_gap_with_spin_orbit_eV": 1.26, "conduction_bottom_with_spin_orbit_at": "Γ", "least_direct_gap_with_spin_orbit_eV": 1.33}, "measured": ["Measured: optical gap 1.1 eV (at an unstated temperature, by UV-Vis-NIR spectroscopy)."], "structure": {"cell": {"a": 15.835, "b": 4.021, "c": 11.403, "beta": 127.46}, "sites": [["Bi", "4i", 0.1053, 0, 0.3844], ["Bi", "4i", 0.203, 0, 0.1047], ["S", "4i", 0.1565, 0, 0.8409], ["S", "4i", 0.2866, 0, 0.6509], ["S", "4i", 0.4229, 0, 0.4653], ["S", "4i", 0.4642, 0, 0.052]], "relaxed_in": "r²SCAN+rVV10", "starting_structure": "a calculated one from the Materials Project"}, "ground_state": {"method": "r²SCAN+rVV10", "program": "dft", "energy_above_hull_meV_per_atom": 11, "band_gap_eV": 1.3, "band_gap_with_spin_orbit_eV": 0.9, "magnetic_order": "none"}, "notes_on_the_results": {"notes": ["G₀W₀ starts from r²SCAN without rVV10, whose gap on this structure is 1.33 eV.", "On 48 k-points, with the screening and the empty bands cut off at 100 eV, G₀W₀'s gap is an unconverged 1.56 eV. Extrapolating the mesh, from 24 and 48 points, changes that by +0.02 eV. Extrapolating the basis, by runs with harder PAW files and cutoffs of up to 260 eV on a coarser mesh, and by a remainder that is fitted to higher cutoffs in small cells, changes it by +0.13 eV. An edge lies between the mesh's points, where the correction is interpolated. The numerical error is about ±0.06 eV, mostly from the basis."]}, "run_times": {"this_property": ["G₀W₀@r²SCAN quasiparticle energies with their ground state, 3 runs (12 atoms): from 22 s (24 k-points, 708 bands, 100 eV screening cutoff) to 57 s (4 k-points, 2,813 bands, 260 eV screening cutoff) on 16 vCPUs (AMD EPYC), summing to 1.9 min.", "G₀W₀@r²SCAN quasiparticle energies with their ground state, 3 runs (12 atoms, 4 k-points): from 14 s (708 bands, 100 eV screening cutoff) to 33 s (1,457 bands, 165 eV screening cutoff) on 4 vCPUs (AMD EPYC), summing to 70 s.", "r²SCAN+rVV10 single point with band energies, 2 runs (12 atoms, 40 k-points): 5 s (bands at 17 k-points) and 7 s (bands at 4 k-points) on 4 vCPUs (AMD EPYC).", "r²SCAN single point, 2 runs (12 atoms): 6 s (40 k-points) and 11 s (135 k-points) on 4 vCPUs.", "r²SCAN single point with band energies, 3 runs (12 atoms, 40 k-points): from 6 s (bands at 63 k-points) to 8 s (bands at 87 k-points) on 16 vCPUs (AMD EPYC), summing to 21 s.", "r²SCAN single point with band energies, 2 runs (12 atoms, 40 k-points): 7 s (bands at 2 k-points) and 11 s (bands at 26 k-points) on 4 vCPUs (AMD EPYC).", "r²SCAN+SOC single point with band energies (12 atoms, 40 k-points, with a search for the band edges over many further k-points): 15 s on 16 vCPUs (AMD EPYC).", "Together these used 49 vCPU-minutes."]}}